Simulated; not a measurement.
{"formula": "HgC4N2H4Cl2", "space_group": "C2/m", "property": "lattice thermal conductivity", "of": {"temperature_K": 600}, "method": {"name": "the phonons' Boltzmann equation with three-phonon, four-phonon and isotope scattering, and wave-like tunnelling between branches, on forces from r²SCAN+rVV10", "program": "The DFT code, phono3py 4.13 and FourPhonon 1.3, with our own scripts for the force constants", "known_error": "In our tests near 300 K, some in PBEsol, crystals that were too anharmonic for this method or had imaginary modes came out at 0.3 to 4 times the measured value."}, "notes": ["Wavevectors q are in the reciprocal axes of the conventional cell.", "The values leave out spin–orbit coupling.", "The remaining notes are on the crystal's structure and ground state.", "The gap in r²SCAN+rVV10 is typically 20 to 30% too narrow, by our tests."], "caution": "Some of these results are doubtful; see the notes after them.", "structure": {"cell": {"a": 11.702, "b": 7.568, "c": 3.786, "beta": 94.99}, "sites": [["Hg", "2a", 0, 0, 0], ["C", "8j", 0.0904, 0.4083, 0.9047], ["N", "4g", 0, 0.3185, 0], ["H", "8j", 0.1629, 0.3335, 0.8249], ["Cl", "4i", 0.1631, 0, 0.5436]], "relaxed_in": "r²SCAN+rVV10", "starting_structure": "a measured one from the Crystallography Open Database"}, "values": {"conductivity_W_per_m_K": null}, "ground_state": {"method": "r²SCAN+rVV10", "program": "dft", "energy_above_hull_meV_per_atom": 259, "magnetic_order": "none"}, "notes_on_the_results": {"notes": ["The conductivity isn't settled, since the calculation gives its phonons a mean width of 35.9% of their frequencies, counting none as over 100%, which is too wide for the method, whose limit is 8%. That width may be the method's error, since the crystal has stiff bonds, with phonons up to 3190 cm⁻¹, and where such bonds swing, as in a molecular ion, this method can overstate four-phonon scattering. Without four-phonon scattering, whose calculated rates are unsure once they are so high, the mean width would be 7.0%. The fitted force constants give no imaginary phonon.", "Much of the heat would pass by tunnelling between modes, which this method overestimates in a crystal of weakly bound layers, chains or molecules. The solution itself came to 1.63 W/(m K), as a mean over directions. That and the figures below may be far off, and count as no values. In our tests, crystals that were too anharmonic mostly came out at 0.4 to 0.9 times their measured conductivities, but CuI at 4 times. The force constants were fitted to the forces in 108 randomly displaced supercells, with Born charges found by perturbation theory with r²SCAN.", "By direction, the solution came to 2.42 W/(m K) along a, 1.82 along b and 0.78 along c, and its principal values are 0.32, 1.82 and 2.73. The lowest lies 21° from the normal to a and b. The lowest isn't settled, since much of it is tunnelling between modes, which this method overestimates across weakly bound layers or chains.", "The heat capacity is 2.24 MJ/(m³ K). In displacements as large as classical thermal motion's, the cubic forces are 19% of the harmonic ones. The strongest bonds set that figure, which says little of a loosely held atom. Over all the modes, most of which carry little heat, the phonons' widths are on average 35.9% of their frequencies, and would be 7.0% without four-phonon scattering. Four-phonon collisions make 34% of the scattering of those that carry the heat.", "Half of the heat is carried by phonons below 36 cm⁻¹, and nine tenths below 139, in a spectrum that reaches 3190 and whose widest gap runs from 1620 to 3177. Half is carried by free paths of over 2.5 nm, in modes that hold 1.5% of the heat capacity. Half is carried by phonons that are faster than 2.1 km/s, and half by those that live longer than 1.3 ps. These medians follow whichever modes still carry the heat, so more scattering can raise them.", "By frequency, in steps of 20 cm⁻¹ from zero, the shares of the heat are 18, 38, 20, 6, 2, 2, 4, 3 and 4%, with 3% above 180. By branch, counted from the lowest at each wavevector, the first 6 carry 21, 35, 24, 3, 1 and 1%, and the other 33 together 16%.", "These are the 8 modes with the largest shares of the heat on this mesh of 546 wavevectors, each with its number of equivalent wavevectors, its frequency, speed and lifetime, and their joint share: branch 1 at q = (0, 0, 1/13), ×2, 4 cm⁻¹, 2.0 km/s, 29 ps, 5.3%; branch 2 at q = (0, 1/7, 0), ×2, 10 cm⁻¹, 1.6 km/s, 25 ps, 2.5%; branch 3 at q = (0, 0, 1/13), ×2, 21 cm⁻¹, 3.0 km/s, 6.0 ps, 2.4%; branch 3 at q = (1/3, 0, 0), ×2, 29 cm⁻¹, 2.8 km/s, 3.5 ps, 1.9%; branch 3 at q = (0, 1/7, 1/13), ×4, 26 cm⁻¹, 3.4 km/s, 1.9 ps, 1.7%; branch 2 at q = (0, 1/7, 1/13), ×4, 21 cm⁻¹, 2.3 km/s, 3.7 ps, 1.6%; branch 3 at q = (1/3, 1/7, 0), ×4, 32 cm⁻¹, 2.6 km/s, 2.2 ps, 1.4%; branch 2 at q = (0, 0, 1/13), ×2, 10 cm⁻¹, 1.8 km/s, 10 ps, 1.4%. The modes nearest Γ also stand for the longer waves that the mesh misses, so their shares, and those of the lowest frequencies, depend on the mesh. The four-phonon rates are sampled at random, so the lifetime and share of a mode that is scattered mostly that way can be far off.", "It would be 19% higher without four-phonon scattering, the same with one isotope of each element, and the same by relaxation times. Tunnelling between modes gives 80% of it, or 1.3 W/(m K), which is left out of the shares of the heat above. Our own correction for the longest sound waves, which phono3py's mesh samples poorly, gives 2% of the conductivity. In grains of 100 nm, whose walls scatter every phonon, it is 1.60 W/(m K), or 98% as much. That includes 1.3 W/(m K) of tunnelling, which was calculated again with the walls' scattering added to the modes' widths. Of the heat in those grains, tunnelling aside, half is carried below 37 cm⁻¹ and nine tenths below 145, and the lowest three branches carry 78%. Tunnelling isn't calculated again for the mean values without four-phonon scattering and with one isotope of each element, but is held at 1.3 W/(m K).", "By the fitted force constants, the lowest optical mode at Γ is 59 cm⁻¹, moving the atoms mostly along c, with 40% of its kinetic energy on C, 33% on Hg and 21% on N; and the lowest mode of the waves that double the cell, at q = (1/2, 1/2, 0), is 19 cm⁻¹, moving the atoms mostly along c, with 77% of its kinetic energy on Hg and 18% on Cl. Under 40 cm⁻¹ the fit can be off by tens of cm⁻¹, and can hide a weak instability. A mode can be low because its atoms are heavy, so these shares needn't show which atom is held most loosely.", "At 600 K its phonons are strongly damped. Heat then also shifts their frequencies, which is left out, and can change the value by a third or more. The widths and the four-phonon share may be too high, and the conductivity too low, since the crystal has stiff bonds, with phonons up to 3190 cm⁻¹, and where such bonds swing, as in a molecular ion, this method can overstate four-phonon scattering. Hydrogen's zero-point motion is large, and its effect on the force constants is left out. In our test, r²SCAN gave LiH 1.5 times its measured conductivity, and NaH 3 times a pressed pellet's.", "In its harmonic spectrum, by frozen waves, a mode at Γ or on the zone's boundary is too soft, beside the calculation's noise, to be sure of its frequency or that it's real.", "The remaining notes are on the crystal's structure and ground state.", "Its volume ends 6% smaller than in the measured structure from which it began. The calculation leaves out thermal and zero-point expansion.", "Learned potentials relaxed some other structures of this formula and put them higher, and DFT didn't calculate them, so one may still be lower."]}, "run_times": {"this_property": ["Drawing of randomly displaced supercells: 2 s on 4 vCPUs (Intel Xeon).", "r²SCAN+rVV10 single point, 80 runs: from 5 s (65 atoms, 4 k-points) to 11 s (65 atoms, 2×2×2 k-mesh) on 16 vCPUs (AMD EPYC), summing to 11 min.", "r²SCAN+rVV10 single point, 32 runs: from 9 s to 12 s (both of those: 39 atoms, 2×2×2 k-mesh) on 4 vCPUs (AMD EPYC), summing to 5.8 min.", "r²SCAN DFPT permittivity and Born charges with their ground state (13 atoms, 96 k-points, further k-points of its own for the field's response): 8 s on 16 vCPUs (AMD EPYC).", "phono3py and FourPhonon, phonon Boltzmann transport with three-phonon scattering and randomly sampled four-phonon processes, after a fit of force constants to given forces (13 atoms, 546 three-phonon q-points): 3.6 min on 16 vCPUs (AMD EPYC).", "Together these used 4.2 vCPU-hours."]}}